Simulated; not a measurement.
{"series": "Loss of H from GeHₙ as a radical, in the gas", "what_changes": "the number of ligands, n", "about": "These values are gathered from the members' own records, and the series may have further members that aren't given here. A pair of members is compared in the methods that have both. The methods disagree on it if two put it in opposite orders, each by more than any stated margin, and it's otherwise too close to tell if one is within that margin. Signs are counted likewise. A percentage is null where the mean size is within the margin. Agreement between methods doesn't show that they're right.", "quantities": [{"quantity": "the reaction's enthalpy at 298 K, in kJ/mol", "methods_and_checks": ["Single points, in Gaussian bases, on PBE0-D3(BJ) structures, with shared vibrational and spin–orbit terms. CCSD(T) is in a triple-zeta basis, with MP2's correction to quadruple zeta. A member may never have been made. The check that follows covers only the members that are marked as within it. On 36 measured main-group bond enthalpies (nearly all to H, halogens or alkyls, and none of them to Ga or In), ωB97M-V is off by a mean of 10 kJ/mol (3.1%), and passes the marks that were set beforehand."], "members": [{"member": "GeH4", "note": "It's within the check.", "ωB97M-V": 350.8, "PBE0-D3(BJ)": 341.4, "r²SCAN-D4": 343.3, "ωB97M(2)": 356.0, "CCSD(T)": 356.4}, {"member": "GeH3", "note": "It's within the check.", "ωB97M-V": 237.7, "PBE0-D3(BJ)": 245.2, "r²SCAN-D4": 260.9, "ωB97M(2)": 242.8, "CCSD(T)": 239.8}, {"member": "GeH2", "note": "It's within the check.", "ωB97M-V": 286.2, "PBE0-D3(BJ)": 277.9, "r²SCAN-D4": 281.8, "ωB97M(2)": 288.3, "CCSD(T)": 288.0}, {"member": "GeH", "note": "It's within the check.", "ωB97M-V": 270.6, "PBE0-D3(BJ)": 263.4, "r²SCAN-D4": 270.6, "ωB97M(2)": 269.2, "CCSD(T)": 268.4}], "agreement": {"margin": 4.0, "all methods": {"on_each_member's_sign": {"agree": 4, "disagree": 0}, "on_each_pair's_order": {"agree": 6, "disagree": 0}}, "PBE0-D3(BJ) against ωB97M-V": {"on_each_member's_sign": {"agree": 4, "disagree": 0}, "on_each_pair's_order": {"agree": 6, "disagree": 0}, "mean_difference": -4.35, "mean_absolute_difference_as_percent_of_the_mean_size": 2.8, "mean_absolute_difference_in_changes_between_members_as_percent_of_their_mean_size": 14.6}, "r²SCAN-D4 against ωB97M-V": {"on_each_member's_sign": {"agree": 4, "disagree": 0}, "on_each_pair's_order": {"agree": 6, "disagree": 0}, "mean_difference": 2.83, "mean_absolute_difference_as_percent_of_the_mean_size": 3.1, "mean_absolute_difference_in_changes_between_members_as_percent_of_their_mean_size": 27.2}, "ωB97M(2) against ωB97M-V": {"on_each_member's_sign": {"agree": 4, "disagree": 0}, "on_each_pair's_order": {"agree": 6, "disagree": 0}, "mean_difference": 2.75, "mean_absolute_difference_as_percent_of_the_mean_size": 1.2, "mean_absolute_difference_in_changes_between_members_as_percent_of_their_mean_size": 6.4}, "CCSD(T) against ωB97M-V": {"on_each_member's_sign": {"agree": 4, "disagree": 0}, "on_each_pair's_order": {"agree": 6, "disagree": 0}, "mean_difference": 1.82, "mean_absolute_difference_as_percent_of_the_mean_size": 1.0, "mean_absolute_difference_in_changes_between_members_as_percent_of_their_mean_size": 6.7}}}, {"quantity": "the length of the bond that breaks, in Å", "methods_and_checks": ["Relaxed in PBE0-D3(BJ), in the DFT code. On 33 measured gas-phase bond lengths, PBE0-D3(BJ) is off by a mean of 0.009 Å (0.5%), and passes the marks that were set beforehand."], "members": [{"member": "GeH4", "PBE0-D3(BJ)": 1.525}, {"member": "GeH3", "PBE0-D3(BJ)": 1.531}, {"member": "GeH2", "PBE0-D3(BJ)": 1.589}, {"member": "GeH", "PBE0-D3(BJ)": 1.597}]}]}